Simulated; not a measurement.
{"formula": "Ba4Zn3Ga2", "space_group": "C2/m", "property": "magnetic ground state among collinear orders", "method": {"name": "r²SCAN", "program": "dft", "known_error": "On metals with no moment on V to Ni or in an f shell in our tests, it told rightly whether a magnet has a net moment or is an antiferromagnet in 4 of 7, gave moments to 7 of 18 that have no magnetic order, and made weak magnets' moments several times too large. Its competing phases and elements may have used any of our builds. Put on one zero, their energies agreed within 0.13 meV per atom in nine of ten, but about one magnetic run in fifty ended in another state."}, "notes": ["The moments are spins alone, and a site's is that within a sphere whose radius is about 0.4 of its atom's shortest bond.", "A label such as Ba1 counts that element's sites, in the structure's order."], "caution": "Some of these results are doubtful; see the notes after them.", "structure": {"cell": {"a": 17.402, "b": 4.262, "c": 7.959, "beta": 107.24}, "sites": [["Ba", "4i", 0.2406, 0, 0.2029], ["Ba", "4i", 0.4209, 0, 0.601], ["Zn", "2a", 0, 0, 0], ["Zn", "4i", 0.0841, 0, 0.7731], ["Ga", "4i", 0.4135, 0, 0.0329]], "relaxed_in": "r²SCAN", "starting_structure": "a calculated one from the Alexandria database"}, "values": {"magnetic_order": "antiferromagnetic", "kind_of_order_is_decided_in_this_method": true, "net_moment_μB_per_formula_unit": 0.0, "site_moments_μB": {"Ba1": [0.02, -0.02], "Ba2": [0.02, -0.02], "Zn1": [0.01, -0.01], "Zn2": [0.02, -0.02], "Ga": [0.01, -0.01]}, "list_of_orders": [{"order": "the ground state's order (spins opposed in 2/3 of the Ba1–Zn2 pairs at 3.69 Å, all of the Ba1–Ba2 pairs at 3.76 Å, all of the Ba1–Ba1 pairs at 3.90 Å, all at 5.15 Å and none of the Zn2–Zn2 pairs at 5.29 Å)", "energy_meV_per_magnetic_atom": -17.3}, {"order": "spins opposed in 2/3 of the Ba1–Zn2 pairs at 3.69 Å, all of the Ba1–Ba1 pairs at 3.90 Å, all at 5.15 Å and all of the Zn2–Zn2 pairs at 5.29 Å", "energy_meV_per_magnetic_atom": -12.4}, {"order": "spins opposed in all of the Zn2–Zn2 pairs at 5.29 Å", "energy_meV_per_magnetic_atom": -12.2}, {"order": "parallel spins", "energy_meV_per_magnetic_atom": 0}]}, "ground_state": {"method": "r²SCAN", "program": "dft", "energy_above_hull_meV_per_atom": 76}, "notes_on_the_results": {"notes": ["By their coarse meshes of k-points, the list's energies can be several meV off.", "Spins are parallel out to 6.17 Å, and opposed in all of the Zn2–Zn2 pairs at 6.21 Å and in none at 6.79 Å. Each spin is spread over several atoms or lies between them. The spin density's absolute value adds up to 1.29 μB per formula unit, and the moments within atomic spheres, without their signs, to 0.16. The state that counts as parallel spins has a net moment of 0.60 μB per formula unit, though part of that state's own spin density is opposed, so that its absolute value adds up to 0.87. DFT often gives a metal weak moments that the real one lacks, so this one's may not be real.", "This is the lowest state found from 17 collinear starts. The list's distances and energies, per magnetic atom, are from rougher runs with fewer k-points, on the structure relaxed from parallel spins. With the two compared states relaxed and with the full k-points, this state lies 18.7 meV per magnetic atom below parallel spins. Most of the moment lies outside the spheres of the atoms that count as magnetic, so these energies aren't couplings between those atoms' spins. The list leaves out the starts that lost their opposed spins, or that were compared only on other k-points, and some higher states. The atoms that count as magnetic here are 2/3 of the Zn."]}}